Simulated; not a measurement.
{"film": "amorphous In–Ga–Zn oxide (In:Ga:Zn = 2:1:2)", "defect": "one N in place of an O", "series": "N atoms in place of O in amorphous In–Ga–Zn oxide (In:Ga:Zn = 2:1:2), from site to site", "method": "Plane-wave PAW DFT in our DFT code, at the one k-point (¼, ¼, ¼) and at the film's own fixed lattice. r²SCAN found the structures, with the middle of a smooth cutoff at 330 eV in the searches and then at 540 eV. HSE06, DD-PBE0 and HISS are single points at those structures, at 510 eV. DD-PBE0 has 1/ε∞ = 0.265 of exact exchange, by the film's calculated ε∞, and HISS is a double range-separated hybrid. An even number of electrons was relaxed without spin, and then tested for a lower magnetic state in r²SCAN, but not in the hybrids. \"HSE06, relaxed\" is no single point, but has each structure converged again in HSE06. At each charge DFT relaxed starting structures about the site. Where a first round of those gave a form of the wanted sort, with an even number of electrons, a learned potential proposed more. The lowest form of that sort was taken, which needn't be the lowest in the cell. Where hops were searched, it then settled, step by step, into any lower minimum that it reaches with its charge kept, either over less than 0.2 eV or, if that minimum is no hop away, by a way no higher than its lowest hop. The film wasn't annealed about it. At −1 it's the ion N³⁻ at the chosen O's site, or within 2.5 Å of it. At 0 that N has one hole, and at +1 it's bonded to a neighbouring O, wherever the two then lie. A lone N with two holes, or one that is bonded to several O, wasn't searched. A single hole counts as trapped if two atoms have at least 0.45 of its spin in r²SCAN, by Hirshfeld's moments. r²SCAN tends to spread a hole, and to distort the film too little about it. It may find none where a hybrid would, and the hybrids' single points may bind one too weakly. That, or a missed form, would make the correlation energy U too low. A formation energy has the Fermi level at the same method's conduction edge, counts N from ½N₂ and O from ½O₂ at rest, and has Kumagai and Oba's correction for a charge's images. A level (q/q′) is the Fermi level at which those charges' lowest forms tie. Unless they say otherwise, levels are counted from the same method's conduction edge in the perfect cell, with its atoms at rest, so a positive one is in the band. The valence edge is that cell's highest filled level, and a level under it means that the holes would rather be in the band. Two charges' forms may lie at different places, and what is calculated from both then includes the energy of that move. The edges are from a 2×2×2 mesh through Γ. Electrons that spread over more than a quarter of the atoms are the band's, and give no value. Atoms' charges and spins, lengths and harmonic wavenumbers are r²SCAN's, the last with all but the defect's own atoms held. A free energy adds the ideal gases, those atoms' modes and an O₂'s spin states, less the chosen O's three modes for each O of the film that those atoms include or replace, and no other change in the film's vibrations or edges. To see whether the glass itself had relaxed, each of r²SCAN's forms was undone and relaxed, which can miss a gain. A form one hop away wasn't, and may include one. It's the end of a hop that was recorded, and others may end lower. In, Ga and Zn count as bonded to O, F or N within 2.65, 2.35 and 2.5 Å, and to Cl within 0.35 more. Two anions are bonded within 2.1 Å, or 2.3 with Cl. A metal's count of O leaves out an added O₂. Its bond to O is broken or made if it passes that length by 0.15 Å on both sides. Coordinates are in Å from the middle of the defect's anions, or from the O that has most of a lone hole, as are a form's distances to the chosen site and to other forms. The film's change leaves out any atom that is added or taken out, with its bonds.", "film's_making": "The film is modelled by 7 cubic, periodic and stoichiometric cells of 161 atoms, with no surface and no hydrogen of their own. A learned potential cooled each from a melt, at 10 K/ps from 1,900 to 700 K, at no pressure. 1 more of this film's cells was dropped for beginning to crystallise. r²SCAN relaxed the cells to zero pressure, though a cube keeps a shear stress of about 1 GPa, and aged them: it put a vacancy (neutral, and +2) or a proton at each O, or a hydride beside each metal atom, relaxed, undid that and relaxed again, and kept any form that was over 0.04 eV lower with no O–O or metal–metal bond. A wider search can still find lower ones. A sputtered or ALD film isn't made so, and its structure may differ.", "known_errors": "At 30 sites of ten such defects in three compositions, r²SCAN's search was repeated with up to twice the starts and other random shakes. Of their 55 forms, 51 kept their energy within 0.05 eV. The other four differed by 0.3 to 0.5 eV (20 to 35% of r²SCAN's mean gap), two each way, so a search can miss a lower form. In cells four times as large, relaxed again in r²SCAN at the lower cutoff and with no new search, 55 formation energies moved by 0.13 eV, and 39 levels by 0.12 (root mean squares; both about 9% of that gap). Those of charged added O, of two holes and of two trapped electrons moved by up to 0.5. At the same structures, 16 r²SCAN levels differed in VASP by 0.04 eV, and 47 formation energies by 0.08 (root mean squares; 3 and 6% of that gap). From each method's conduction edge, 27 two-electron levels of added O, and of N, F or Cl in an O's place, lay on average 0.60 eV higher in r²SCAN than in the RPA with G₀W₀'s edge, and 0.42 higher in HSE06 (20 and 14% of G₀W₀'s gap). DD-PBE0's and HISS's differed from the RPA's by 2 and 4% of it (root mean squares).", "lab_check": "No energy or level of this defect in an amorphous film was compared with a measurement, so those and their trends with composition are unchecked. In crystals, the enthalpies of making Zn₃N₂, GaN and InN from their metals' oxides and N₂, with O₂ given off, were compared with measured ones, at 298 K and with r²SCAN's harmonic modes. HSE06's were 8% too low (0.39 eV for each N; a root mean square), which misses our bar of 0.2 eV, DD-PBE0's 8%, r²SCAN's 6% and HISS's 3%. HSE06's changes between metals were off by 22% of the measured changes, within our bar of 50%. In crystalline ZnO, the (0/−1) level's depth under the conduction edge was compared with a measured optical threshold. HSE06's was 45% too shallow (0.95 eV), which misses our bar of 0.3 eV, r²SCAN's 72%, DD-PBE0's 30% and HISS's 27%, though a threshold can overstate a level's depth. There HSE06 puts most of the neutral form's hole on N, as is observed. The level's change between oxides is unchecked. HSE06's gap of amorphous InGaZnO₄ is 21% under measured ones, and DD-PBE0's and HISS's are 8 to 9% over.", "cell": {"atoms": "In28 Ga14 Zn28 O91", "side_Å": 12.62, "film's_density_g/cm³": 6.03}, "site": "cell 3, site 116 (In3Ga), an O that was chosen at random, apart from its cell's others", "that_O_in_the_perfect_film": {"its_metals_(and_how_many_O_each_has)": "Ga at 1.82 Å (4 O), In at 2.17 Å (5 O), In at 2.27 Å (5 O), In at 2.31 Å (6 O)", "Bader_charge_e": -1.29, "electron's_potential_energy_over_the_mean_at_O_eV": -0.49, "atoms_within_3.5_Å_of_it_xyz": "O 0.00 0.00 0.00; Ga -1.13 0.16 -1.42; In 1.08 1.88 0.04; In 1.39 -1.77 0.26; In -0.82 -0.03 2.16; O 1.23 0.67 2.24; O 0.01 -2.04 1.83; O 2.23 1.15 -1.59; O -0.61 2.90 -0.60; O 1.48 -2.08 -1.74; O -2.89 0.58 -0.95; O -1.44 -1.40 -2.39; O -0.50 1.24 -2.84; O -2.21 1.59 1.59; O -2.67 -1.12 1.75"}, "cell's_gap_eV": {"r²SCAN": 1.2, "HSE06": 2.32, "DD-PBE0": 3.15, "HISS": 3.23, "HSE06, relaxed": 2.36}, "calculated_static_permittivity_in_the_correction": 13.2, "charges": [{"charge": "+1", "starting_structures": "33", "it_is": "N bonded to an O", "bonds": ["O–N at 1.566 Å"], "its_anions": [{"atom": "O", "its_metals_(and_how_many_O_each_has)": "Ga at 1.98 Å (4 O), In at 2.26 Å (6 O), In at 2.42 Å (5 O)", "Bader_charge_e": -0.89}, {"atom": "N", "its_metals_(and_how_many_O_each_has)": "Ga at 1.95 Å (3 O), In at 2.18 Å (5 O), In at 2.25 Å (4 O)", "Bader_charge_e": -0.92}], "from_the_chosen_site_Å": 1.77, "film's_change": {"furthest_move": "O by 1.01 Å", "move_over_0.5_Å": "2 O and 1 In", "bonds_made": "1 In–O and 1 Zn–O"}, "atoms_within_3.5_Å_xyz": "O -0.62 0.33 0.34; N 0.62 -0.33 -0.34; In 0.60 -1.36 1.57; Ga 0.03 -0.80 -2.14; Ga -2.10 -0.94 0.00; O -1.80 -0.50 -1.83; In 2.13 1.25 -0.87; In -0.81 2.56 0.04; O 0.46 2.22 -1.59; O -1.35 -2.28 1.00; O 1.04 2.53 1.30; Zn 2.36 1.27 2.22", "its_own_atoms'_wavenumbers_cm⁻¹": [699, 611, 563, 456, 349, 244], "formation_energy_eV": {"r²SCAN": 5.66, "HSE06": 5.72, "DD-PBE0": 6.1, "HISS": 6.38}, "of_which_the_images'_correction_in_r²SCAN_eV": 0.11, "to_add_for_a_free_energy_eV": {"against": "1 bar of N₂ and 0.2 bar of O₂"}}, {"charge": "0", "starting_structures": "8, of which 1 shared their charge with a band, or had no bond to hold it and 1 trapped their charge on other atoms", "its_anions": [{"atom": "N", "its_metals_(and_how_many_O_each_has)": "Ga at 1.90 Å (3 O), In at 2.20 Å (4 O), In at 2.33 Å (5 O), In at 2.39 Å (4 O)", "Bader_charge_e": -1.23, "spin": 0.62}], "atoms_with_at_least_0.1_of_the_hole's_spin": [{"atom": "N", "its_metals_(and_how_many_O_each_has)": "Ga at 1.90 Å (3 O), In at 2.20 Å (4 O), In at 2.33 Å (5 O), In at 2.39 Å (4 O)", "Bader_charge_e": -1.23, "spin": 0.62, "is_the_defect's_own_atom": true}, {"atom": "O", "its_metals_(and_how_many_O_each_has)": "Ga at 1.85 Å (4 O), In at 2.18 Å (6 O), In at 2.19 Å (5 O)", "Bader_charge_e": -1.22, "spin": 0.14, "from_the_first_Å": 2.92, "is_the_defect's_own_atom": false}], "from_the_chosen_site_Å": 0.28, "film's_change": {"furthest_move": "O by 0.95 Å", "move_over_0.5_Å": "1 O", "bonds_broken": "1 Zn–O", "bonds_made": "1 In–O and 1 Zn–O"}, "atoms_within_3.5_Å_xyz": "N 0.00 0.00 0.00; Ga -1.17 0.04 -1.50; In 0.96 1.95 -0.32; In -0.80 -0.23 2.17; In 1.28 -2.00 0.21; O -0.12 -2.26 1.75; O 2.09 0.87 -1.81; O -2.20 1.27 1.44; O -0.83 2.86 -0.82; O 1.31 -2.22 -1.80; O -2.97 0.41 -1.09; O -0.63 1.12 -2.98; O 1.21 0.20 3.01; O -1.55 -1.50 -2.49; O -2.70 -1.46 1.54; O 3.16 -1.18 0.67", "formation_energy_eV": {"r²SCAN": 4.67, "HSE06": 4.78, "DD-PBE0": 4.8, "HISS": 4.95, "HSE06, relaxed": 4.74}}, {"charge": "−1", "starting_structures": "25", "it_is": "a nitride ion", "its_anions": [{"atom": "N", "its_metals_(and_how_many_O_each_has)": "Ga at 1.88 Å (3 O), In at 2.16 Å (4 O), In at 2.18 Å (5 O), In at 2.21 Å (4 O)", "Bader_charge_e": -1.53}], "from_the_chosen_site_Å": 0.31, "film's_change": {"furthest_move": "O by 1.01 Å", "move_over_0.5_Å": "1 O", "bonds_broken": "1 Zn–O", "bonds_made": "1 In–O"}, "atoms_within_3.5_Å_xyz": "N 0.00 0.00 0.00; Ga -1.16 0.02 -1.48; In 0.98 1.88 -0.41; In -0.91 -0.16 1.97; In 1.24 -1.83 0.10; O -0.16 -2.25 1.67; O 2.14 0.89 -1.92; O -0.80 2.88 -0.89; O -2.44 1.47 1.44; O 1.24 0.21 2.97; O -2.99 0.44 -1.15; O 1.38 -2.30 -1.89; O -0.62 1.10 -3.03; O -1.55 -1.50 -2.52; O 3.19 -1.14 0.58; O -2.80 -1.29 1.55", "its_own_atoms'_wavenumbers_cm⁻¹": [646, 543, 489], "highest_filled_Kohn–Sham_level,_where_it's_over_the_valence_edge_and_lies_at_the_defect,_from_the_conduction_edge_eV": {"HISS": -2.81}, "formation_energy_eV": {"r²SCAN": 3.67, "HSE06": 3.46, "DD-PBE0": 3.12, "HISS": 3.26, "HSE06, relaxed": 3.42}, "of_which_the_images'_correction_in_r²SCAN_eV": 0.12, "to_add_for_a_free_energy_eV": {"against": "1 bar of N₂ and 0.2 bar of O₂", "100 °C": -0.05}}], "between_the_charges'_forms_in_r²SCAN_Å": {"+1 and 0": 1.7, "+1 and −1": 1.7, "0 and −1": 0.1}, "levels_from_the_conduction_edge_eV": {"(+1/−1)": {"r²SCAN": -0.99, "HSE06": -1.13, "DD-PBE0": -1.49, "HISS": -1.56}, "(+1/0)": {"r²SCAN": -0.99, "HSE06": -0.94, "DD-PBE0": -1.3, "HISS": -1.43}, "(0/−1)": {"r²SCAN": -1.0, "HSE06": -1.32, "DD-PBE0": -1.68, "HISS": -1.68, "HSE06, relaxed": -1.32}}, "those_levels_over_the_valence_edge_eV": {"(+1/−1)": {"r²SCAN": 0.21, "HSE06": 1.19, "DD-PBE0": 1.66, "HISS": 1.67}, "(+1/0)": {"r²SCAN": 0.22, "HSE06": 1.38, "DD-PBE0": 1.85, "HISS": 1.8}, "(0/−1)": {"r²SCAN": 0.2, "HSE06": 0.99, "DD-PBE0": 1.47, "HISS": 1.55, "HSE06, relaxed": 1.04}}, "correlation_energy_U,_the_second_electron's_level_less_the_first's_eV": {"r²SCAN": -0.01, "HSE06": -0.38, "DD-PBE0": -0.38, "HISS": -0.25}, "stablest_of_these_charges_at_the_conduction_edge,_before_any_hop": {"r²SCAN": "−1", "HSE06": "−1", "DD-PBE0": "−1", "HISS": "−1"}, "those_methods_agree_on_it": true, "formation_energy_of_this_site's_bare_vacancy,_before_any_settling_elsewhere,_by_charge_eV": {"+2": {"r²SCAN": 3.63, "HSE06": 3.75, "DD-PBE0": 4.5, "HISS": 4.83, "HSE06, relaxed": 3.8}, "0": {"r²SCAN": 3.95, "HSE06": 3.73, "DD-PBE0": 3.78, "HISS": 4.23, "HSE06, relaxed": 3.73}}, "energy_of_filling_it_from_½N₂,_with_electrons_at_the_conduction_edge_eV": {"from charge 0 to −1": {"r²SCAN": -0.28, "HSE06": -0.28, "DD-PBE0": -0.66, "HISS": -0.97, "HSE06, relaxed": -0.3}, "from charge +2 to −1": {"r²SCAN": 0.05, "HSE06": -0.29, "DD-PBE0": -1.38, "HISS": -1.56, "HSE06, relaxed": -0.37}}, "notes": ["At charge +1, relaxing in HSE06 led to another structure, with a move of 0.6 Å, so that has no value."], "note_on_the_runs": "A run of rough relaxations has up to four, with the time of all and the steps of the longest.", "run_times": ["rough r²SCAN relaxations of a search, in our DFT code, 27 runs (161 atoms): 119 to 1,231 s each on 4 vCPUs (AMD EPYC, Intel Xeon).", "relaxations with a learned potential, and not DFT, 2 runs (161 atoms): 6 s each on one shared H100.", "r²SCAN relaxation and single point, in our DFT code, 7 runs (161 atoms): 140 to 546 s each on 8 vCPUs (AMD EPYC, Intel Xeon).", "single points in HSE06, DD-PBE0, HISS, with the search for lower states, in our DFT code, 3 runs (161 atoms): 48 to 105 s each on one H100.", "HSE06 relaxation and single point, in our DFT code, 3 runs (161 atoms): 23 to 54 s each on one H100.", "r²SCAN force constants by finite differences, in our DFT code, 3 runs (161 atoms): 203 to 1,062 s each on 8 vCPUs (AMD EPYC, Intel Xeon).", "the molecule N₂ in each method, with its modes, in our DFT code (2 atoms): 119 s on 8 vCPUs (AMD EPYC).", "the molecule O₂ in each method, in our DFT code (2 atoms): 48 s on one H200.", "rough r²SCAN relaxations of a search, in our DFT code (161 atoms): 42 s on 8 vCPUs (AMD EPYC).", "single points in HSE06, DD-PBE0, HISS, with the search for lower states, in our DFT code (161 atoms): 58 s on one H200.", "HSE06 relaxation and single point, in our DFT code (161 atoms): 19 s on one H200.", "single points in r²SCAN, HSE06, DD-PBE0, HISS, with the search for lower states, in our DFT code (161 atoms): 119 s on one H200.", "single points in HSE06, with the search for lower states, in our DFT code (161 atoms): 34 s on one H200."]}